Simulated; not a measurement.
{"material": "amorphous Sb₄₇Se₃₃Te₂₀", "family": "selector and phase-change alloys", "design": {"base": "Sb", "second": "Te", "second_percent": 20, "third": "Se", "third_percent": 33, "fourth": null, "fourth_percent": 0}, "nominal_atomic_percent": {"Sb": 47.0, "Se": 33.0, "Te": 20.0}, "method": "One cell of this glass, which learned potentials quenched from the melt and DFT then relaxed. One cell's values scatter about the glass's. The melts were cooled under a load, which was chosen to bring six trial glasses near their measured densities. So fast a quench leaves more disorder than a real glass has, and the composition may really crystallise or unmix. The cells were relaxed in r²SCAN+rVV10 at one k-point, without spin, first by VASP and then more tightly by our DFT code, which moved this cell's atoms by up to 0.96 Å. The density, the neighbours, the spectrum and HSE06's levels are our DFT code's, of the cells as it left them. The moduli, the formation energy and any dielectric constant are VASP's, of the cells as VASP had left them. A cell counts as relaxed if no force is over 0.15 eV/Å. A learned potential proposes how the ions follow a strain or a field, and directions in which it slides are pinned. That can leave one cell's modulus a fifth too high. The moduli are Voigt's averages, an upper bound. Neighbours are counted within 0.4 Å of the sum of their covalent radii but not across four-membered rings, and their means are over the atoms. The mean bond length averages each kind of bond's median. The formation energy is from the elements' crystals and molecules, whose runs had their own cutoff and k-meshes, with no correction. The electrons' responses are plain r²SCAN's. The spectrum is our DFT code's, of independent electrons on a 2×2×2 mesh, with the empty bands raised by HSE06's shift. Tauc's line is fitted where α is 100,000 to 400,000 per cm. The index is at 1550 nm, from that spectrum alone. The index leaves out the defects' absorption, below the Tauc gap or under 0.25 eV in r²SCAN. From that cut up to the foot of the range of Tauc's fit, or to 0.2 eV above the cut if that is higher, ε₂ is capped by a curve of Tauc's form, (1 − cut/E)², which is scaled to meet the spectrum there, so that ε₂ falls to zero with no step. That shape is a choice. The cut, and the share of ε₂ that the cap keeps, are the whole glass's. A nearly gapless cell's index can be a fifth from the others'.", "check_against_measurements": {"summary": "Against measurements on chalcogenide films and glasses, this method's mean error, and its root-mean-square error in a change, were: density 3% low and 4% (32 cases, and 1 with no value); Young's modulus 14% low and 20% (32 cases); index 7% high and 11% (18 cases); dielectric constant κ 4% high and 24% (8 cases, and 2 with no value); Tauc gap 22% low and 29% (27 cases). Over amorphous materials of all sorts, they were 1% high and 2% for 50 bond lengths, and 1% high and 13% for 53 coordination numbers. Between like materials the Tauc gap did no better than predicting no change. There were too few cases to judge dielectric constant κ. No formation energy or thermal conductivity was compared. The check didn't have the cap on the spectrum, or our DFT code's relaxation, spectra and levels, so the errors with those are untested.", "properties": {"density": {"bar": "met", "least_change_taken_as_resolved": "10%"}, "Young's modulus": {"bar": "missed, with an error in a change of 20%, against a bar of 13% and 44% for predicting no change", "least_change_taken_as_resolved": "22%"}, "refractive index": {"bar": "missed, with an error in a change of 11%, against a bar of 3.5% and 22% for predicting no change", "least_change_taken_as_resolved": "13%"}, "mean bond length": {"bar": "missed, with an error in a change of 2.7% among films, against a bar of 2% and 22% for predicting no change", "least_change_taken_as_resolved": "4%"}, "mean coordination number": {"bar": "missed, with an error in a change of 13% (15% among films), against a bar of 10% and 69% for predicting no change", "least_change_taken_as_resolved": "17%"}}, "failed": {"Tauc gap, between like materials": "an error in a change of 29%, against a bar of 9% and 24% for predicting no change"}}, "atoms_in_the_cell": {"Sb": 48, "Se": 34, "Te": 20}, "density_g_per_cm3": 5.617, "youngs_modulus_gpa": null, "mean_coordination": 2.608, "mean_bond_length_angstrom": 2.762, "formation_energy_ev_per_atom": -0.093, "refractive_index": 4.127, "tauc_gap_ev": 0.894, "bulk_modulus_gpa": null, "shear_modulus_gpa": null, "hse06_gap_between_levels_at_gamma_ev": 0.947, "failures": ["It gave no response to a field. As VASP had left it, its gap in r²SCAN is under 0.25 eV, which is too narrow for a finite field."], "structure_from_the_learned_potential": {"cubic_cell_side_angstrom": 14.649, "positions_angstrom": {"Sb": [[2.901, 6.442, 1.583], [13.996, 6.446, 14.352], [2.681, 13.483, 3.945], [12.612, 4.796, 5.487], [14.298, 2.764, 0.752], [4.205, 2.08, 1.029], [2.417, 5.973, 9.829], [10.913, 4.901, 2.143], [14.361, 6.065, 7.515], [3.718, 11.819, 6.129], [1.605, 3.318, 4.771], [12.631, 14.183, 8.401], [1.229, 12.552, 10.201], [0.871, 3.801, 10.939], [14.406, 10.585, 7.061], [5.885, 2.747, 4.87], [5.96, 12.542, 1.237], [2.28, 2.001, 8.932], [5.18, 7.933, 9.284], [9.686, 9.306, 10.017], [9.774, 14.024, 11.352], [9.084, 5.916, 5.671], [9.536, 11.763, 14.508], [9.571, 14.591, 3.019], [5.318, 13.878, 7.47], [10.169, 3.123, 0.04], [1.158, 13.991, 0.433], [0.101, 10.348, 1.352], [6.016, 9.2, 6.804], [5.43, 11.35, 11.26], [6.449, 11.622, 4.03], [1.433, 7.963, 4.552], [4.443, 3.905, 9.256], [6.935, 5.361, 1.915], [6.494, 1.379, 12.745], [7.318, 5.577, 11.981], [9.817, 2.345, 7.277], [8.687, 8.368, 7.433], [2.418, 9.164, 12.016], [9.006, 12.809, 7.37], [8.775, 10.112, 3.206], [13.369, 0.971, 4.104], [11.703, 6.136, 10.668], [12.499, 10.62, 12.577], [7.581, 2.566, 9.155], [2.969, 11.529, 1.87], [5.112, 6.809, 5.316], [14.418, 12.962, 4.342]], "Se": [[3.641, 6.788, 11.978], [2.018, 5.05, 6.729], [11.324, 1.585, 9.284], [14.208, 10.556, 9.629], [7.699, 0.026, 9.659], [6.84, 2.663, 0.339], [14.078, 9.36, 3.762], [14.196, 14.608, 10.391], [7.125, 5.995, 9.446], [6.926, 11.664, 8.395], [11.183, 0.053, 5.219], [3.467, 10.312, 9.727], [1.511, 8.187, 0.148], [14.604, 0.957, 13.508], [9.791, 7.574, 11.951], [13.688, 12.933, 1.778], [8.458, 11.851, 12.007], [10.47, 12.084, 2.68], [1.768, 8.97, 6.951], [1.516, 1.35, 2.234], [4.396, 4.138, 3.232], [6.174, 4.808, 6.588], [7.141, 7.312, 3.756], [6.755, 9.09, 11.022], [7.553, 13.68, 5.169], [11.023, 12.464, 9.649], [11.741, 12.985, 13.438], [13.659, 4.13, 9.13], [8.197, 13.959, 0.384], [10.497, 4.806, 7.724], [14.386, 2.07, 6.236], [11.298, 6.99, 4.724], [4.204, 10.423, 13.408], [11.796, 8.027, 8.827]], "Te": [[12.459, 3.957, 13.195], [9.222, 6.667, 0.732], [9.07, 3.395, 11.429], [9.131, 3.484, 3.798], [1.333, 13.03, 7.273], [12.145, 9.257, 0.393], [10.206, 10.431, 6.235], [14.019, 7.429, 11.727], [14.468, 5.092, 3.263], [7.21, 9.897, 0.761], [0.496, 11.564, 13.083], [5.333, 0.36, 2.907], [5.272, 6.833, 0.16], [1.633, 4.541, 14.234], [4.915, 3.692, 12.069], [4.191, 14.561, 13.652], [3.901, 14.546, 9.993], [3.712, 9.208, 3.276], [3.717, 1.499, 6.204], [11.523, 0.863, 1.05]]}}, "structure_relaxed_by_dft": {"cubic_cell_side_angstrom": 14.852, "positions_angstrom": {"Sb": [[2.859, 6.453, 1.545], [14.159, 6.359, 14.432], [2.675, 13.707, 4.083], [12.803, 4.786, 5.579], [14.541, 2.7, 0.744], [4.222, 2.094, 1.064], [2.631, 6.095, 9.773], [11.043, 5.199, 2.057], [14.619, 6.03, 7.566], [3.693, 12.053, 6.257], [1.665, 3.331, 4.79], [12.903, 14.652, 8.437], [1.498, 12.505, 10.399], [1.183, 3.842, 10.858], [14.552, 10.695, 7.334], [5.965, 2.883, 4.959], [5.818, 12.709, 1.511], [1.706, 1.559, 9.033], [5.338, 8.053, 9.586], [10.021, 9.457, 9.952], [10.071, 14.336, 11.354], [9.312, 6.04, 5.686], [9.553, 12.164, 14.472], [9.759, 0.148, 3.115], [5.291, 14.212, 7.547], [10.46, 3.266, 0.018], [1.184, 14.096, 0.419], [14.788, 10.401, 1.367], [6.095, 9.332, 7.042], [5.396, 11.434, 11.58], [6.536, 11.793, 4.238], [1.387, 8.106, 4.56], [4.913, 4.266, 9.277], [6.982, 5.638, 2.098], [6.855, 0.845, 13.23], [6.913, 4.787, 12.85], [9.874, 2.422, 7.4], [8.741, 8.454, 7.529], [2.381, 9.071, 12.39], [9.044, 12.933, 7.429], [8.819, 10.43, 3.067], [13.635, 0.959, 4.077], [11.817, 6.299, 10.763], [12.665, 10.906, 12.771], [7.717, 2.478, 9.332], [3.039, 11.723, 2.031], [5.178, 6.996, 5.48], [14.648, 13.128, 4.357]], "Se": [[3.63, 6.779, 12.109], [2.054, 5.113, 6.726], [11.455, 1.747, 9.342], [14.624, 10.529, 9.895], [7.868, 14.809, 9.792], [6.883, 2.864, 0.084], [14.174, 9.417, 3.768], [14.62, 0.243, 10.387], [6.878, 5.936, 9.972], [6.955, 11.869, 8.474], [11.408, 0.132, 5.195], [3.443, 10.547, 10.028], [1.518, 8.243, 0.14], [14.837, 0.889, 13.711], [9.923, 7.736, 11.896], [13.908, 13.064, 1.841], [8.722, 12.176, 11.934], [10.443, 12.447, 2.596], [1.697, 9.123, 6.983], [1.577, 1.323, 2.198], [4.44, 4.235, 3.366], [6.415, 5.018, 6.633], [7.132, 7.593, 3.853], [6.886, 9.303, 11.243], [7.763, 13.859, 5.244], [11.546, 12.844, 9.743], [11.918, 13.244, 13.661], [14.013, 4.091, 9.221], [8.257, 14.368, 0.264], [10.493, 4.908, 7.814], [14.648, 2.031, 6.231], [11.611, 7.026, 4.84], [4.174, 10.466, 13.689], [12.066, 8.126, 8.864]], "Te": [[12.732, 3.938, 13.3], [9.16, 6.834, 0.671], [9.095, 3.322, 11.624], [9.368, 3.676, 3.712], [1.342, 13.097, 7.503], [12.292, 9.41, 0.351], [10.235, 10.519, 6.355], [14.224, 7.396, 11.847], [14.617, 5.017, 3.341], [7.204, 10.174, 0.72], [0.5, 11.677, 13.296], [5.599, 0.557, 2.92], [5.251, 6.843, 0.167], [1.645, 4.593, 14.434], [4.786, 3.192, 11.961], [4.234, 14.73, 13.986], [3.871, 14.773, 10.032], [3.7, 9.293, 3.36], [3.889, 1.829, 6.594], [11.693, 0.967, 1.077]]}}, "structure_as_vasp_had_left_it": {"cubic_cell_side_angstrom": 14.821, "positions_angstrom": {"Sb": [[2.913, 6.499, 1.553], [14.154, 6.481, 14.463], [2.536, 13.54, 4.05], [12.746, 4.782, 5.59], [14.495, 2.746, 0.754], [4.328, 2.149, 1.092], [2.582, 6.149, 9.814], [11.014, 5.112, 2.135], [14.596, 5.984, 7.612], [3.668, 11.961, 6.252], [1.575, 3.357, 4.714], [12.751, 14.348, 8.487], [1.255, 12.8, 10.404], [1.185, 3.877, 10.883], [14.508, 10.803, 7.31], [6.194, 2.852, 4.905], [5.926, 12.787, 1.34], [2.427, 1.966, 8.782], [5.284, 8.054, 9.476], [9.939, 9.348, 10.031], [9.985, 14.115, 11.558], [9.223, 5.979, 5.744], [9.575, 11.947, 14.675], [9.641, 0.064, 3.009], [5.398, 14.052, 7.536], [10.349, 3.297, 0.006], [1.197, 14.128, 0.477], [0.078, 10.416, 1.356], [6.095, 9.27, 6.925], [5.512, 11.431, 11.434], [6.495, 11.811, 4.13], [1.289, 8.057, 4.682], [4.616, 4.046, 9.33], [7.045, 5.577, 1.935], [6.552, 1.296, 12.952], [7.224, 5.441, 12.217], [9.844, 2.319, 7.319], [8.753, 8.424, 7.523], [2.474, 9.255, 12.208], [9.064, 12.969, 7.506], [8.829, 10.357, 3.219], [13.519, 0.988, 4.03], [11.872, 6.235, 10.768], [12.652, 10.779, 12.768], [7.628, 2.419, 9.245], [2.983, 11.548, 2.027], [5.205, 6.881, 5.426], [14.448, 13.091, 4.366]], "Se": [[3.702, 6.872, 12.077], [2.062, 5.044, 6.757], [11.433, 1.61, 9.259], [14.491, 10.705, 9.876], [7.806, 14.751, 9.84], [6.846, 2.782, 0.248], [14.192, 9.487, 3.782], [14.389, 0.05, 10.418], [7.057, 5.958, 9.666], [6.93, 11.831, 8.471], [11.296, 0.201, 5.18], [3.538, 10.452, 9.924], [1.552, 8.254, 0.143], [14.745, 0.893, 13.727], [9.924, 7.583, 11.958], [13.869, 13.028, 1.817], [8.646, 11.949, 12.106], [10.503, 12.344, 2.721], [1.635, 9.135, 7.074], [1.506, 1.365, 2.259], [4.716, 4.229, 3.3], [6.351, 4.878, 6.704], [7.195, 7.449, 3.832], [6.899, 9.207, 11.161], [7.689, 13.819, 5.289], [11.23, 12.62, 9.782], [11.856, 13.147, 13.62], [14.024, 3.986, 9.213], [8.182, 14.125, 0.315], [10.509, 4.794, 7.811], [14.63, 2.042, 6.171], [11.501, 6.996, 4.854], [4.251, 10.55, 13.591], [12.034, 8.103, 8.89]], "Te": [[12.655, 4.0, 13.317], [9.339, 6.946, 0.771], [9.017, 3.335, 11.551], [9.217, 3.599, 3.749], [1.371, 13.186, 7.47], [12.278, 9.332, 0.36], [10.24, 10.541, 6.396], [14.22, 7.443, 11.833], [14.523, 5.12, 3.324], [7.243, 10.097, 0.814], [0.512, 11.693, 13.287], [5.468, 0.428, 2.997], [5.271, 6.944, 0.158], [1.636, 4.599, 14.401], [4.893, 3.608, 12.167], [4.172, 14.811, 13.901], [3.963, 14.749, 10.029], [3.631, 9.169, 3.437], [3.877, 1.607, 6.17], [11.55, 0.931, 0.977]]}}, "notes_on_the_results": {"why_null": "Values of youngs_modulus_gpa, bulk_modulus_gpa and shear_modulus_gpa that aren't known to be sound are left out."}, "run_times": ["melt and quench on a learned NEP in LAMMPS, and an anneal on PET-MAD-S 1.6, 6 runs (98 to 102 atoms): 915 to 1,440 s each on 4 vCPUs (AMD EPYC).", "r²SCAN+rVV10 relaxation in our DFT code, 6 runs (98 to 102 atoms): 97 to 275 s each on 8 vCPUs (AMD EPYC, Intel Xeon).", "r²SCAN optical spectrum and HSE06 levels in our DFT code, 6 runs (98 to 102 atoms): 148 to 280 s each on 16 vCPUs (AMD EPYC, Intel Xeon)."]}